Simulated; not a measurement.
{"formula": "WMoC", "space_group": "P2_1/c", "property": "relaxed structure and formation energy", "method": {"name": "r²SCAN", "program": "our DFT code", "known_error": "On alloys and other crystals with few anions or none in our tests, it missed measured formation enthalpies by 0.05 eV per atom and volumes by 1.5% on average. Its competing phases and elements may have used any of our builds. Put on one zero, their energies agreed within 0.13 meV per atom in nine of ten, but about one magnetic run in fifty ended in another state."}, "notes": ["A learned potential took the relaxation's first steps, and DFT finished it. No distortion of lower symmetry was looked for, except any that an order of spins or orbitals brings, so the crystal may be unstable against one.", "The values with spin–orbit coupling rest on a further run, with no atom moved. All the others leave it out. In our tests on six compounds, our DFT code and VASP differed by 0.01 eV per atom on average in the coupling's effect on the formation energy.", "The hull is built from a list of measured and predicted phases of these elements, in the same method. Most of those were relaxed by a learned potential and then loosely by DFT, which in a few left the potential's cell as it was.", "In our tests the cohesive energies of 22 transition metals missed by 0.4 eV per atom on average, and a compound carries its elements' errors in proportion.", "The states at the Fermi level are averaged over about 0.1 eV.", "The formation energy is relative to bcc W, bcc Mo and graphite.", "Our list of phases has no other structure of this formula, so none was compared."], "structure": {"cell": {"a": 4.722, "b": 5.206, "c": 7.675, "beta": 127.76}, "sites": [["W", "4e", 0.1386, 0.0811, 0.3794], ["Mo", "4e", 0.3764, 0.58, 0.6252], ["C", "4e", 0.1193, 0.2465, 0.6218]], "relaxed_in": "r²SCAN", "before_relaxation": {"source": "a calculated one from the Alexandria database", "space_group": "P2_1/c", "cell": {"a": 4.76, "b": 5.242, "c": 7.715, "beta": 127.92}, "sites": [["W", "4e", 0.1375, 0.0806, 0.3792], ["Mo", "4e", 0.3755, 0.5795, 0.6252], ["C", "4e", 0.12, 0.2466, 0.6223]]}}, "values": {"formation_energy_eV_per_atom": -0.082, "energy_above_hull_meV_per_atom": 44, "cohesive_energy_eV_per_atom": 7.15, "band_gap_eV": 0.0, "states_at_fermi_level_per_eV_per_atom": 0.5, "unenhanced_sommerfeld_coefficient_mJ_per_K2_per_mol_of_atoms": 1.17, "density_g_per_cm3": 13.0, "volume_Å3_per_atom": 12.43, "magnetic_order": "none", "formation_energy_with_spin_orbit_eV_per_atom": -0.068, "band_gap_with_spin_orbit_eV": 0.0, "states_at_fermi_level_with_spin_orbit_per_eV_per_atom": 0.5, "dimensions_of_bonding": 3, "is_polar": false, "nearest_neighbours_Å": {"W–C": 2.09, "Mo–C": 2.11}, "neighbours": {"W": "3 C (1 at 2.09, 1 at 2.10 and 1 at 2.12 Å), 4 W (1 at 2.84, 1 at 2.97 and 2 at 3.04 Å) and 8 Mo at 2.91 to 3.06 Å", "Mo": "3 C (2 at 2.11 and 1 at 2.13 Å), 8 W at 2.91 to 3.06 Å and 4 Mo (1 at 2.92, 1 at 2.94 and 2 at 3.01 Å)", "C": "3 W (1 at 2.09, 1 at 2.10 and 1 at 2.12 Å) and 3 Mo (2 at 2.11 and 1 at 2.13 Å) [CW₃Mo₃ octahedron, angles 86 to 93°]"}, "lowest_mixture_of_other_formulas": [{"formula": "Mo2C", "space_group": "Pbcn", "share_of_atoms": 0.467, "formation_energy_eV_per_atom": -0.132, "structure_is_from": "the Materials Project"}, {"formula": "WC", "space_group": "P-6m2", "share_of_atoms": 0.356, "formation_energy_eV_per_atom": -0.177, "structure_is_from": "the Materials Project"}, {"formula": "W7Mo", "space_group": "R-3m", "share_of_atoms": 0.178, "formation_energy_eV_per_atom": -0.003, "structure_is_from": "Alexandria"}], "energy_above_that_mixture_meV_per_atom": 44}, "notes_on_the_results": {"notes": ["Through its 3 C, W shares an edge with 1 W, and corners with 4 W (W–C–W 92 to 176°) and 9 Mo. Through its 3 C, Mo shares an edge with 1 Mo, and corners with 9 W and 4 Mo (Mo–C–Mo 91 to 179°).", "No lower state came from starting with parallel or opposed spins."]}, "run_times": {"relaxation_and_ground_state": ["The learned potential PET-MAD, first guess at the structure, which DFT may not use (12 atoms): 11 s on 4 vCPUs (Intel Xeon).", "Our DFT code, r²SCAN single point, 3 runs (12 atoms): from 12 s to 18 s (both of those: 240 k-points, light settings) on 4 vCPUs (AMD EPYC), summing to 46 s.", "Our DFT code, r²SCAN single point, 9 runs: from 8 s (12 atoms, 240 k-points, spin-polarised, light settings) to 20 s (24 atoms, 120 k-points, spin-polarised, light settings) on 16 vCPUs (AMD EPYC), summing to 2.0 min.", "Our DFT code, r²SCAN relaxation, 2 runs (12 atoms): 12 s (252 k-points, 6 steps) and 24 s (576 k-points, 5 steps) on 16 vCPUs (AMD EPYC).", "Our DFT code, r²SCAN single point with band energies (12 atoms, 300 k-points, bands at 411 k-points): 14 s on 16 vCPUs (AMD EPYC).", "Our DFT code, r²SCAN single point with density of states (12 atoms, 140 k-points, 1,120-point k-mesh for the density of states): 11 s on 16 vCPUs (AMD EPYC).", "Our DFT code, r²SCAN+SOC single point with density of states (12 atoms, 140 k-points, 1,120-point k-mesh for the density of states): 40 s on 16 vCPUs (AMD EPYC).", "Together these used 64 vCPU-minutes."]}}